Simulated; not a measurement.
{"formula": "Zn2SnO4", "space_group": "P4_122", "property": "a dopant's or impurity's charge states, levels and formation energy", "of": {"defect": "W on Zn's site", "site": ["Zn", "4a", 0, 0.225, 0]}, "series": ["Guests on Zn's site in Zn2SnO4 (P4_122)", "W on Zn's site in different crystals"], "results": {"r²SCAN": {"method": {"name": "r²SCAN supercell at one k-point, searched from several starting structures in PBEsol, corrected for its size, and set against HSE06's band edges, with the energies of the states that are stable or nearly so from a larger supercell of 280 atoms", "program": "VASP 6.6.1 for the supercells and the alignment of the band edges, and our DFT code for the host's permittivities, gap in HSE06 and competing phases, with our own scripts for the search, the relaxations and the size correction", "known_error": "As it's run here, against 33 measured levels of 4d and 5d metals on a site (21 in Si or Ge), this method was 0.18 eV off on average, or 14% of the gap (35% at worst), and mostly too high, where guessing mid-gap is 26% off. Any that it didn't find in the gap (5) count as at its edge. That passed our mark. The tests of the method as it's run here weren't blind: the calculation, and our rules for which values count, were refined after results on those cases had been seen, though nothing was fitted to them. Formation energies were checked only for 8 interstitial 3d metals in Si, and were 0.43 eV (16%) from measured ones on average, and mostly too low.", "formation_energies": "They are VASP's, all lowered by 0.39 eV, which is our DFT code's difference from it on single points at a charge of +3, each with its own elements. That is because VASP's PAW files here are lighter. At a charge of +4 the shifted energy still lies about 0.17 eV above our DFT code's. The codes' difference can change with the guest's valence and bonds, so at another charge most of that shift may not apply."}, "values": {"host_band_gap_in_HSE06_eV": 3.27, "stable_charges": [4, 3, 2, 1], "further_charges_may_be_stable": true, "transition_levels": [{"charges": "+4/+3", "above_valence_band_eV": 1.32, "below_conduction_band_eV": 1.95}, {"charges": "+3/+2", "above_valence_band_eV": 2.23, "below_conduction_band_eV": 1.04}, {"charges": "+2/+1", "above_valence_band_eV": null, "below_conduction_band_eV": null}], "formation_energy_with_fermi_level_at_valence_band_top_eV": {"+4": -7.06, "+3": -5.74, "+2": -3.52, "+1": null}, "formation_energy_with_fermi_level_in_mid_gap_eV": -0.84, "growth_for_these_energies": {"favours_the_defect": "most", "chemical_potentials_from_elements_at_0_K_eV": {"W": -1.16, "Zn": -0.48}, "in_equilibrium_with": ["the phases into which the crystal would decompose, in its place", "elemental Sn", "solid ZnO from the Materials Project", "solid SnO₂ from the Materials Project", "solid ZnWO₄ from the Materials Project"]}, "unpaired_electrons": {"+4": 0, "+3": 1, "+2": 2}, "capture_of_a_carrier": {"charge_before": 4, "captures": "electron", "zero_phonon_line_eV": 1.95, "relaxation_energy_eV": 0.8, "mean_phonon_energy_meV": 68, "huang_rhys_factor": 11.7, "classical_barrier_to_nonradiative_capture_eV": 0.42, "emission_peak_if_radiative_eV": 1.15, "emission_width_at_300_K_eV": 0.59}}, "bader_charges": {"method": "Bader's partition of r²SCAN's density in our DFT code, on VASP's structures and spins, in units of e. They are usually much smaller than formal charges.", "by_the_cell's_charge": {"+4": {"guest": 3.11, "atom_that_it_replaces": 1.35, "nearest_neighbours": [{"element": "O", "count": 6, "mean_charge": -1.22, "in_the_perfect_crystal": -1.31}]}, "+3": {"guest": 2.79, "atom_that_it_replaces": 1.35, "nearest_neighbours": [{"element": "O", "count": 6, "mean_charge": -1.25, "in_the_perfect_crystal": -1.31}]}, "+2": {"guest": 2.43, "atom_that_it_replaces": 1.35, "nearest_neighbours": [{"element": "O", "count": 6, "mean_charge": -1.28, "in_the_perfect_crystal": -1.31}]}}}, "second_code": {"method": "Our DFT code repeated the stable states in r²SCAN as single points on VASP's structures and spins, with its own PAW files and its own energies of the elements. It then searched each for a lower electronic state, with the spin free and the atoms held. The structures, the band edges, any change in a larger supercell and any hydrogen-like estimate are taken from the first calculation, so those aren't checked.", "levels_above_valence_band": {"(+4/+3)": {"VASP_eV": 1.32, "dft_eV": 1.49, "difference_as_percent_of_the_gap": 5.2}, "(+3/+2)": {"VASP_eV": 2.23, "dft_eV": 2.39, "difference_as_percent_of_the_gap": 5.0}}, "formation_energy_from_the_elements_in_mid_gap": {"dft_eV": -1.52, "difference_as_percent": -34.2}, "search_by_charge": {"+4": "It found no state more than 0.05 eV lower.", "+3": "It found no state more than 0.05 eV lower.", "+2": "It found no state more than 0.05 eV lower."}}, "g0w0": {"method": "Our DFT code ran G₀W₀ from r²SCAN, without spin–orbit coupling, on the host's own cell, with a k-mesh of 3×3×2, and on the defect's closed shells, with the supercell's 112 sites and one k-point. A closed shell's quasiparticle gives the level with the atoms held, and our own code corrects that for the cell's size, taking its charge as a point. VASP's energy of the relaxation that follows is added where an electron leaves, and subtracted where one arrives. A level that takes several electrons at once is the mean of its steps. These levels weren't converged in the cell's size or checked against measurements, and a d or f level can depend strongly on the functional from which G₀W₀ starts.", "host's_gap_eV": 3.85, "levels": {"(+4/+3)": {"r²SCAN's_level_as_percent_of_HSE06's_gap": 40, "G₀W₀'s_level_above_its_valence_band_eV": 1.56, "as_percent_of_its_gap": 40, "steps": [{"from_charge": 4, "to_charge": 3, "G₀W₀'s_level_with_the_atoms_held_eV": 2.26, "r²SCAN's_relaxation_energy_eV": 0.8, "change_in_a_larger_supercell_eV": 0.09}]}}}}, "HSE06": {"method": {"name": "HSE06 supercell at one k-point, with the atoms relaxed from where r²SCAN left them after a search in PBEsol, and corrected for its size, with r²SCAN's changes of energy in a larger supercell of 280 atoms", "program": "Our DFT code, after the semilocal runs in VASP 6.6.1, with our own scripts for the search, the relaxations and the size correction", "known_error": "As it's run here, against 33 measured levels of 4d and 5d metals on a site (21 in Si or Ge), this method was 0.12 eV off on average, or 10% of the gap (32% at worst), and mostly too high, where guessing mid-gap is 26% off. Any that it didn't find in the gap (6) count as at its edge. That passed our mark. The tests of the method as it's run here weren't blind: the calculation, and our rules for which values count, were refined after results on those cases had been seen, though nothing was fitted to them."}, "values": {"host_band_gap_eV": 3.31, "stable_charges": null, "transition_levels": [{"charges": "+4/+3", "above_valence_band_eV": 1.36, "below_conduction_band_eV": 1.95}, {"charges": "+3/+2", "above_valence_band_eV": 2.27, "below_conduction_band_eV": 1.04}, {"charges": "+2/+1", "above_valence_band_eV": null, "below_conduction_band_eV": null}, {"charges": "+1/0", "above_valence_band_eV": null, "below_conduction_band_eV": null}], "capture_of_a_carrier": {"charge_before": 4, "captures": "electron", "zero_phonon_line_eV": 1.95, "relaxation_energy_eV": 0.9, "mean_phonon_energy_meV": 74, "huang_rhys_factor": 12.3, "classical_barrier_to_nonradiative_capture_eV": 0.3, "emission_peak_if_radiative_eV": 1.04, "emission_width_at_300_K_eV": 0.64}}}, "DD-RSH-CAM": {"method": {"name": "DD-RSH-CAM supercell at one k-point, with the atoms relaxed from where r²SCAN left them after a search in PBEsol, and corrected for its size, with r²SCAN's changes of energy in a larger supercell of 280 atoms", "program": "Our DFT code, after the semilocal runs in VASP 6.6.1, with our own scripts for the search, the relaxations and the size correction", "known_error": "As it's run here, against 31 measured levels of 4d and 5d metals on a site (21 in Si or Ge), this method was 0.17 eV off on average, or 13% of the gap (32% at worst), and mostly too high, where guessing mid-gap is 25% off. Any that it didn't find in the gap (6) count as at its edge. That passed our mark. It gave no value for 2 more. The tests of the method as it's run here weren't blind: the calculation, and our rules for which values count, were refined after results on those cases had been seen, though nothing was fitted to them."}, "values": {"host_band_gap_eV": 4.78, "stable_charges": null, "transition_levels": [{"charges": "+4/+3", "above_valence_band_eV": 2.23, "below_conduction_band_eV": 2.55}, {"charges": "+3/+2", "above_valence_band_eV": 3.16, "below_conduction_band_eV": 1.62}, {"charges": "+2/+1", "above_valence_band_eV": null, "below_conduction_band_eV": null}, {"charges": "+1/0", "above_valence_band_eV": null, "below_conduction_band_eV": null}], "capture_of_a_carrier": {"charge_before": 4, "captures": "electron", "zero_phonon_line_eV": 2.55, "relaxation_energy_eV": 1.05, "mean_phonon_energy_meV": 81, "huang_rhys_factor": 13.0, "classical_barrier_to_nonradiative_capture_eV": 0.53, "emission_peak_if_radiative_eV": 1.5, "emission_width_at_300_K_eV": 0.72}}}}, "formation_energy_from_the_elements_in_mid_gap": {"about": "The guest comes from its element at 0 K, and any atom that it replaces returns to its own, so no compound limits their chemical potentials. The Fermi level is in the middle of HSE06's gap, and each method has its own lowest charge there. The elements have r²SCAN's structures and magnetic orders in each method, but for weak moments and moves worth under 0.05 eV, and any change that r²SCAN found in a larger supercell is added in each. Unless it's noted otherwise, the r²SCAN and rev-vdW-DF2 values are VASP's, shifted by our DFT code's difference from it on single points in r²SCAN. The HSE06 value comes from the same code and supercells as its levels, with no dispersion forces. The rev-vdW-DF2 value comes from single points in VASP on r²SCAN's structures and spins, at each charge within 0.5 eV of the lowest in r²SCAN. HSE06's and rev-vdW-DF2's formation energies haven't been checked against measurements. The shift of VASP's values is 0.39 eV downwards.", "r²SCAN": {"program": "VASP, shifted towards our DFT code", "charge": 3, "energy_eV": -1.52}, "HSE06": {"no_value": "It isn't settled in this method."}, "rev-vdW-DF2": {"program": "VASP, shifted towards our DFT code", "charge": 3, "energy_eV": -1.54}, "agreement": {"on_the_sign": "they agree", "spread_eV": 0.02, "spread_as_percent_of_the_mean_size": 1}}, "explaining_quantities": {"about": "These are for the first supercell, and the charges that came out stable, except those whose energy is only an estimate. Each functional relaxes from the last one's structure, and stops once it's predicted to gain under 8 meV more (16 in r²SCAN, after its first step), so distances may be a few hundredths of an Å off its own minimum, or still the last one's. One k-point can split bonds that should be equal, by as much as 6% for a soft centre in a narrow gap, and so a splitting of that size doesn't show a real distortion. A guest's move off its site may be false too. Orbitals are Kohn–Sham ones at the supercell's one k-point, which misses the band edges, and count from that functional's own valence-band top with no correction for the cell's charge, so they aren't transition levels. The nearest atoms needn't all be bonded.", "host_band_edges_on_r²SCAN's_structure_with_the_mean_potentials_aligned": {"r²SCAN": {"valence_band_top_eV": 0.0, "conduction_band_bottom_eV": 2.01}, "HSE06": {"valence_band_top_eV": -0.96, "conduction_band_bottom_eV": 2.31}}, "host_static_permittivity_in_r²SCAN_principal_values": [10.9, 10.9, 10.9], "r²SCAN": {"moments_and_shares": "within VASP's atomic spheres", "nearest_atoms_of_the_replaced_atom_Å": {"O": [2.05, 2.05, 2.11, 2.11, 2.22, 2.22]}, "by_charge": {"+4": {"nearest_atoms_Å": {"O": [1.84, 1.84, 1.92, 1.92, 2.09, 2.09]}, "guest_off_its_site_Å": 0.08, "largest_move_of_a_host_atom_Å": 0.26, "the_cell's_moment_μB": 0, "highest_filled_orbital": {"eV": -0.04, "percent_on_the_guest": 0}, "lowest_empty_orbital": {"eV": 1.47, "percent_on_the_guest": 67}}, "+3": {"nearest_atoms_Å": {"O": [1.93, 1.94, 1.94, 1.94, 2.11, 2.11]}, "guest_off_its_site_Å": 0.01, "largest_move_of_a_host_atom_Å": 0.19, "the_cell's_moment_μB": 1, "moment_on_the_guest_μB": 0.83, "highest_filled_orbital": {"eV": 1.05, "percent_on_the_guest": 70}, "lowest_empty_orbital": {"eV": 2.1, "percent_on_the_guest": 72}}, "+2": {"nearest_atoms_Å": {"O": [2.01, 2.01, 2.02, 2.03, 2.11, 2.11]}, "guest_off_its_site_Å": 0.04, "largest_move_of_a_host_atom_Å": 0.12, "the_cell's_moment_μB": 2, "moment_on_the_guest_μB": 1.67, "highest_filled_orbital": {"eV": 1.87, "percent_on_the_guest": 75}, "lowest_empty_orbital": {"eV": 2.6, "percent_on_the_guest": 2}}}}, "HSE06": {"moments_and_shares": "Hirshfeld's and Voronoi's, in our DFT code", "nearest_atoms_of_the_replaced_atom_Å": {"O": [2.05, 2.05, 2.11, 2.11, 2.22, 2.22]}, "by_charge": {"+4": {"is_settled": false, "nearest_atoms_Å": {"O": [1.82, 1.82, 1.91, 1.91, 2.08, 2.08]}, "guest_off_its_site_Å": 0.09, "largest_move_of_a_host_atom_Å": 0.29, "the_cell's_moment_μB": 0, "highest_filled_orbital": {"eV": -0.01, "percent_on_the_guest": 0}, "lowest_empty_orbital": {"eV": 2.99, "percent_on_the_guest": 50}}, "+3": {"is_settled": false, "nearest_atoms_Å": {"O": [1.92, 1.92, 1.93, 1.93, 2.1, 2.1]}, "guest_off_its_site_Å": 0.01, "largest_move_of_a_host_atom_Å": 0.21, "the_cell's_moment_μB": 1, "moment_on_the_guest_μB": 0.75, "highest_filled_orbital": {"eV": 1.43, "percent_on_the_guest": 56}, "lowest_empty_orbital": {"eV": 3.71, "percent_on_the_guest": 56}}, "+2": {"is_settled": false, "nearest_atoms_Å": {"O": [1.99, 2.0, 2.01, 2.04, 2.1, 2.11]}, "guest_off_its_site_Å": 0.05, "largest_move_of_a_host_atom_Å": 0.13, "the_cell's_moment_μB": 2, "moment_on_the_guest_μB": 1.52, "highest_filled_orbital": {"eV": 2.27, "percent_on_the_guest": 60}, "lowest_empty_orbital": {"eV": 3.91, "percent_on_the_guest": 1}}}}, "DD-RSH-CAM": {"moments_and_shares": "Hirshfeld's and Voronoi's, in our DFT code", "nearest_atoms_of_the_replaced_atom_Å": {"O": [2.05, 2.05, 2.12, 2.12, 2.22, 2.22]}, "by_charge": {"+4": {"is_settled": false, "nearest_atoms_Å": {"O": [1.8, 1.81, 1.89, 1.89, 2.08, 2.08]}, "guest_off_its_site_Å": 0.08, "largest_move_of_a_host_atom_Å": 0.3, "the_cell's_moment_μB": 0, "highest_filled_orbital": {"eV": -0.02, "percent_on_the_guest": 0}, "lowest_empty_orbital": {"eV": 4.55, "percent_on_the_guest": 49}}, "+3": {"is_settled": false, "nearest_atoms_Å": {"O": [1.9, 1.9, 1.93, 1.93, 2.09, 2.09]}, "guest_off_its_site_Å": 0.0, "largest_move_of_a_host_atom_Å": 0.23, "the_cell's_moment_μB": 1, "moment_on_the_guest_μB": 0.77, "highest_filled_orbital": {"eV": 1.6, "percent_on_the_guest": 56}, "lowest_empty_orbital": {"eV": 5.29, "percent_on_the_guest": 55}}, "+2": {"is_settled": false, "nearest_atoms_Å": {"O": [1.97, 1.99, 2.02, 2.05, 2.09, 2.11]}, "guest_off_its_site_Å": 0.05, "largest_move_of_a_host_atom_Å": 0.13, "the_cell's_moment_μB": 2, "moment_on_the_guest_μB": 1.56, "highest_filled_orbital": {"eV": 2.38, "percent_on_the_guest": 60}, "lowest_empty_orbital": {"eV": 5.4, "percent_on_the_guest": 1}}}}}, "structure": {"host": {"relaxed_in": "r²SCAN", "relaxed_by": "our DFT code", "cell": {"a": 6.133, "c": 8.615}, "sites": [["Zn", "4a", 0, 0.225, 0], ["Zn", "4c", 0.2538, 0.2538, 0.375], ["Sn", "4b", 0.5, 0.2339, 0], ["O", "8d", 0.0103, 0.2554, 0.7561], ["O", "8d", 0.2574, 0.4776, 0.9901]], "starting_structure": "a calculated one from the Alexandria database"}, "defect_in_r²SCAN": {"supercell_vectors_Å": [[6.133, 6.133, -8.615], [6.133, -6.133, -8.615], [-6.133, 6.133, -8.615]], "the_16_nearest_atoms_from_the_guest_by_charge_Å": {"+4": [["O", 1.41, -1.17, 0.08], ["O", -1.42, -1.17, -0.08], ["O", 0.01, 0.29, -1.9], ["O", -0.01, 0.29, 1.9], ["O", 1.43, 1.52, -0.07], ["O", -1.43, 1.52, 0.07], ["Zn", 1.51, -1.31, -2.32], ["Zn", -1.51, -1.31, 2.33], ["Sn", 3.17, 0.18, -0.01], ["Sn", -3.17, 0.18, 0.01], ["Sn", 1.46, 1.83, -2.17], ["Sn", -1.47, 1.83, 2.18], ["O", 2.84, 0.24, -2.04], ["O", -2.84, 0.24, 2.04], ["O", -0.13, -2.78, 2.19], ["O", 0.13, -2.78, -2.19]], "+3": [["O", -0.01, 0.23, 1.92], ["O", 0.01, 0.23, -1.92], ["O", -1.49, -1.24, -0.09], ["O", 1.49, -1.23, 0.09], ["O", -1.51, 1.47, 0.07], ["O", 1.51, 1.47, -0.07], ["Zn", -1.49, -1.38, 2.27], ["Zn", 1.49, -1.38, -2.27], ["Sn", -3.15, 0.07, 0.0], ["Sn", 3.16, 0.07, 0.0], ["Sn", -1.49, 1.76, 2.17], ["Sn", 1.5, 1.76, -2.18], ["O", -2.86, 0.17, 2.05], ["O", 2.87, 0.17, -2.05], ["O", -0.11, -2.86, 2.18], ["O", 0.12, -2.87, -2.18]], "+2": [["O", 1.51, -1.32, 0.01], ["O", 0.01, 0.2, -2.0], ["O", -0.04, 0.2, 2.01], ["O", -1.53, -1.33, 0.01], ["O", -1.54, 1.44, 0.08], ["O", 1.53, 1.45, -0.07], ["Zn", 1.45, -1.42, -2.22], ["Zn", -1.47, -1.42, 2.21], ["Sn", 3.13, 0.01, 0.0], ["Sn", 1.49, 1.69, -2.18], ["Sn", -3.14, 0.01, 0.0], ["Sn", -1.5, 1.69, 2.19], ["O", 2.89, 0.13, -2.06], ["O", -2.91, 0.14, 2.07], ["Zn", -1.57, -3.03, -1.12], ["Zn", 1.55, -3.04, 1.13]]}}}, "notes": {"on all the methods": ["Charges from +4 to 0 were calculated, in a supercell of 112 atoms whose images lie 12.2 Å apart. There, at one mean-value k-point, away from Γ, VASP relaxed 46 defect structures with PBEsol, and then, with r²SCAN, the best at each charge that the defect held. A relaxation stops, often at its first step in the second functional, once it is predicted to gain under 4 meV more in the first or 8 meV in the second (16 after its first step), and that gain is counted. One that runs out of steps may have up to 50 meV left. The size correction (after Kumagai and Oba) uses a static permittivity of 10.9. Of the structures in PBEsol, 12 began from random distortions on the reported site, at charges of +4, +3 and +2. Where PBEsol left other forms near the best there, the lowest few were relaxed in r²SCAN too. That stage found no clearly lower state that is counted. Each of two sites of Zn had its own search through the charges. The numbers here are for the site Zn1, on which the defect costs least in PBEsol at a charge of +4.", "The levels on the other site are only for information, and are from r²SCAN's energies in the first supercell, counted from HSE06's valence-band top. On Zn2 it costs 0.67 eV more in mid-gap, and has (+4/+3) at 1.90 eV; (+3/+2) not settled; (+2/+1) not settled; (+1/0) not settled. So a lower state on another site may have been missed.", "Only the nearest neighbours are listed, so longer bonds may be left out.", "An element's sites are numbered in the order in which the structure lists them.", "Every value leaves out spin–orbit coupling, which in r²SCAN hardly changes the host's gap. It is strong in the 5d shell of W, so any level or spin that involves that shell is less sure.", "The host was relaxed with its symmetry kept. On a coarser k-mesh that both codes took, VASP's gap with the supercell's PAW files differs from our DFT code's in HSE06 by −0.052 eV (−1.6%), and in DD-RSH-CAM by −0.070 eV (−1.5%). The conduction-band bottom is set by our DFT code's gap, so depths below it from VASP's cells would change by as much against VASP's own.", "DD-RSH-CAM's share of exact exchange comes from the electronic permittivity in r²SCAN, and wasn't made self-consistent. Fitted to the screening in the random-phase approximation on r²SCAN's bands, its inverse range is 1.46 Å⁻¹.", "The search can still miss a lower structure. In 91 settled defects of a random sample, twelve further random starting structures at each charge that they held lowered the least energy at some Fermi level by over 0.1 eV in 11, in r²SCAN's first supercell. The median of those falls was 0.4 eV (17% of the gap), and the largest 1.9 eV. Counting unstable charges too, 27 of 424 states fell by over 0.1 eV. This record's values include no such further random structures.", "To scale any error here, 0.1 eV is 3.1% of this crystal's gap in HSE06. The tests and other runs of ours that the methods' notes cite mostly used earlier builds of the programs."], "on r²SCAN": ["Aligned by the mean electrostatic potential, HSE06's valence-band top lies 0.96 eV below r²SCAN's, and its conduction-band bottom 0.30 eV above r²SCAN's, whose gap is 2.01 eV with the supercell's settings. Unless it is said below, a deep level stays put while those edges move, so its depth changes by that edge's shift.", "With r²SCAN, VASP also relaxed the states that are stable or nearly so in a larger supercell, of 280 atoms whose images lie 16.2 Å apart, and corrected them likewise. That changed their energies by −0.14 eV at +4, −0.04 eV at +3 and −0.01 eV at +2. The results include those changes, while the structures and the relaxation that follows a capture are the first cell's. Any other charge takes the change of the nearest one that was repeated. Counting from the valence-band top, the first cell alone gave (+4/+3) at 1.23 eV; (+3/+2) at 2.20 eV; (+2/+1) not settled; (+1/0) not settled.", "The level (+2/+1) isn't given: a further electron may well be held like the one before it, but this method can't show how deeply. It isn't known whether the defect can turn negative.", "At a charge of +4, it has 6 O at 1.84 to 2.09 Å, where Zn had 6 O at 2.05 to 2.21 Å. At a charge of +3, with one unpaired electron and 83% of the atoms' spin on one W, it has 6 O at 1.93 to 2.11 Å, where Zn had 6 O at 2.05 to 2.21 Å. At a charge of +2, with two unpaired electrons and 88% of the atoms' spin on one W, it has 6 O at 2.01 to 2.11 Å, where Zn had 6 O at 2.05 to 2.21 Å.", "These energies put the crystal 7 meV per atom above its competing phases of other formulas, which is within the functional's error, so it is taken as level with them, which narrows the chemical potentials' range or fixes them.", "At a charge of +4 the defect can capture an electron from the conduction-band bottom, which frees 1.95 eV. The atoms then move, by 2.3 amu^½ Å in mass-weighted distance, and give 0.80 eV to phonons, so the emission peaks at 1.15 eV. Of that relaxation, 0.26 eV is the correction for the cell's size, mostly for the ions' polarisation beyond it. The motion and its forces are only those within the cell. By the forces that set off that motion, the phonons' mean energy is 68 meV, and so the Huang–Rhys factor is 12. That makes the band 0.55 eV wide at half its height in the cold, and 0.59 eV at 300 K. The two states' parabolas cross 0.42 eV up, which is the classical barrier to capture without light. Any error in HSE06's gap passes into these energies. Stiff modes rule the phonons' mean energy, so the Huang–Rhys factor is a lower bound. This isn't the light of a transition within W's own d or f shells, which wasn't calculated. In our tests of an earlier version of this method in GaN, emission peaks were 0.15 to 0.9 eV too low, or 4 to 26% of its gap.", "Where W has a partly filled d or f shell, its levels are less sure, since r²SCAN misplaces such a shell.", "Whether a charge more negative than +1 is stable isn't known, since that turns on an energy that this method can't give.", "These numbers aren't settled, and are only for information. With the Fermi level at the valence-band top, the formation energy came out at −0.35 eV or less at a charge of +1 and 2.89 eV or less at 0. A bound isn't a run's energy, but that of the next charge with a weakly bound carrier added.", "O₂ is taken as no richer than at 1000 K and 1 bar, and all else is at 0 K. With the Fermi level less than 1.91 eV above the valence-band top its energy is below zero, so it would form until it had pushed the Fermi level back.", "The size correction reaches 2.9 eV in the first supercell, so the energy at a charge of +4 and +3 is less sure. HSE06 often makes so wide a gap too narrow, by a few tenths of an eV or, in the widest, by over 2 eV, so levels may lie further from one edge or both than is given, and one just inside the true gap may be missed. The edges' error also passes into the formation energies of charged states, and of those with a shallow or localised carrier.", "The chemical potentials rest on energies at 0 K in r²SCAN, by our DFT code, of the elements, the host and any competing phases, each relaxed within its symmetry and searched for lower magnetic states in small cells. Those phases were picked from lists of known and predicted crystals by earlier calculations and learned potentials' estimates, so one may have been missed. Unmeasured cells that seem to be only the host with a little of the guest weren't counted."], "on HSE06": ["Our DFT code then relaxed the perfect cell and four of the defect's structures in HSE06, on the same lattice. The perfect cell's atoms moved by up to 0.02 Å, which gained 0.13 eV, and the defect's structures were given the same moves beforehand. The valence-band top and the gap of 3.31 eV are HSE06's by our DFT code for the crystal's own cell, whose atoms were relaxed likewise, but on a k-mesh and with its symmetry kept. That widened the gap by 0.04 eV.", "At each structure's end our DFT code searched for a lower electronic state, with the net spin free. The atoms were held in that search, so it can miss a state that is lower only once they have moved. For the states that count it found none more than 0.03 eV lower.", "With r²SCAN, VASP also relaxed the states that are stable or nearly so in a larger supercell, of 280 atoms whose images lie 16.2 Å apart, and corrected them likewise. That changed their energies by −0.14 eV at +4, −0.04 eV at +3 and −0.01 eV at +2. HSE06 wasn't run in that cell, and its energies at those charges are given the same changes. Any other charge takes the change of the nearest one that was repeated.", "As the Fermi level rises through the gap, the defect's charge seems to go from +4 to +3, then +2, then +1, then 0. (+4/+3) lies 1.36 eV above the valence-band top and 1.95 eV below the conduction-band bottom. (+3/+2) lies 2.27 eV above the valence-band top and 1.04 eV below the conduction-band bottom. (+2/+1) isn't settled: at a charge of +1, a further electron may well be held like the one before it, but this method can't show by how much. (+1/0) isn't settled: at a charge of +1, a further electron may well be held like the one before it, but this method can't show by how much. It isn't known whether the defect can turn negative.", "Counting from the valence-band top, the study from r²SCAN's energies, in HSE06's gap of 3.27 eV on r²SCAN's structure, has (+4/+3) at 1.32 eV; (+3/+2) at 2.23 eV; (+2/+1) not settled; (+1/0) not settled. Not all of that study's levels are settled.", "At a charge of +4, it has 6 O at 1.82 to 2.08 Å, where Zn had 6 O at 2.05 to 2.21 Å. At a charge of +3, with one unpaired electron and 75% of the atoms' spin on one W, it has 6 O at 1.92 to 2.10 Å, where Zn had 6 O at 2.05 to 2.21 Å. At a charge of +2, with two unpaired electrons and 76% of the atoms' spin on one W, it has 6 O at 1.99 to 2.11 Å, where Zn had 6 O at 2.05 to 2.21 Å.", "In HSE06 some of the charge is in a band at a charge of +1, so that state is left out.", "The defect's own relaxation in HSE06 gained 0.05 eV at +4, 0.04 eV at +3 and 0.02 eV at +2.", "At a charge of +4 the defect can capture an electron from the conduction-band bottom, which frees 1.95 eV. The atoms then move, by 2.6 amu^½ Å in mass-weighted distance, and give 0.90 eV to phonons, so the emission peaks at 1.04 eV. Of that relaxation, 0.24 eV is the correction for the cell's size, mostly for the ions' polarisation beyond it. The motion and its forces are only those within the cell. By the forces that set off that motion, the phonons' mean energy is 74 meV, and so the Huang–Rhys factor is 12. That makes the band 0.61 eV wide at half its height in the cold, and 0.64 eV at 300 K. The two states' parabolas cross 0.30 eV up, which is the classical barrier to capture without light. Any error in HSE06's gap passes into these energies. Stiff modes rule the phonons' mean energy, so the Huang–Rhys factor is a lower bound. This isn't the light of a transition within W's own d or f shells, which wasn't calculated. This hybrid's light, as it's calculated here, wasn't checked against measurement.", "Where W has a partly filled d or f shell, its levels are less sure, since its starting structures and spins come from semilocal functionals, and a hybrid too can misplace such a shell.", "These further numbers aren't settled. A state at a charge of +1 isn't counted, since some of the charge is in a band. If it is counted, then by HSE06's own states, at +4, +3, +2 and +1, (+2/+1) lies 0.15 eV inside the conduction band. The energy of so spread an electron depends on the cell. At its one k-point, the perfect crystal's lowest empty level lies 0.71 eV above the conduction-band bottom, and the electron gains up to 0.10 eV by exchange with itself.", "HSE06 often makes so wide a gap too narrow, by a few tenths of an eV or, in the widest, by over 2 eV, so levels may lie further from one edge or both than is given, and one just inside the true gap may be missed."], "on DD-RSH-CAM": ["Our DFT code then relaxed the perfect cell and four of the defect's structures in DD-RSH-CAM, on the same lattice. The perfect cell's atoms moved by up to 0.04 Å, which gained 0.55 eV, and the defect's structures were given the same moves beforehand. The valence-band top and the gap of 4.78 eV are DD-RSH-CAM's by our DFT code for the crystal's own cell, whose atoms were relaxed likewise, but on a k-mesh and with its symmetry kept. That widened the gap by 0.08 eV. DD-RSH-CAM's share of exact exchange falls from 100% at short range to 24% at long range, which is the inverse of the crystal's electronic permittivity, and is half way between at 0.3 Å.", "At each structure's end our DFT code searched for a lower electronic state, with the net spin free. The atoms were held in that search, so it can miss a state that is lower only once they have moved. For the states that count it found none more than 0.03 eV lower.", "With r²SCAN, VASP also relaxed the states that are stable or nearly so in a larger supercell, of 280 atoms whose images lie 16.2 Å apart, and corrected them likewise. That changed their energies by −0.14 eV at +4, −0.04 eV at +3 and −0.01 eV at +2. DD-RSH-CAM wasn't run in that cell, and its energies at those charges are given the same changes. Any other charge takes the change of the nearest one that was repeated.", "As the Fermi level rises through the gap, the defect's charge seems to go from +4 to +3, then +2, then +1, then 0. (+4/+3) lies 2.23 eV above the valence-band top and 2.55 eV below the conduction-band bottom. (+3/+2) lies 3.16 eV above the valence-band top and 1.62 eV below the conduction-band bottom. (+2/+1) isn't settled: at a charge of +1, a further electron may well be held like the one before it, but this method can't show by how much. (+1/0) isn't settled: at a charge of +1, a further electron may well be held like the one before it, but this method can't show by how much. It isn't known whether the defect can turn negative.", "Counting from the valence-band top, the study from r²SCAN's energies, in HSE06's gap of 3.3 eV, has (+4/+3) at 1.32 eV; (+3/+2) at 2.23 eV; (+2/+1) not settled; (+1/0) not settled. That puts (+4/+3) 1.95 eV and (+3/+2) 1.04 eV below HSE06's conduction-band bottom. Not all of that study's levels are settled.", "At a charge of +4, it has 6 O at 1.80 to 2.08 Å, where Zn had 6 O at 2.05 to 2.21 Å. At a charge of +3, with one unpaired electron and 75% of the atoms' spin on one W, it has 6 O at 1.90 to 2.09 Å, where Zn had 6 O at 2.05 to 2.21 Å. At a charge of +2, with two unpaired electrons and 78% of the atoms' spin on one W, it has 6 O at 1.97 to 2.11 Å, where Zn had 6 O at 2.05 to 2.21 Å.", "In DD-RSH-CAM some of the charge is in a band at a charge of +1, so that state is left out.", "The defect's own relaxation in DD-RSH-CAM gained 0.13 eV at +4, 0.08 eV at +3 and 0.04 eV at +2.", "At a charge of +4 the defect can capture an electron from the conduction-band bottom, which frees 2.55 eV. The atoms then move, by 2.7 amu^½ Å in mass-weighted distance, and give 1.05 eV to phonons, so the emission peaks at 1.50 eV. Of that relaxation, 0.24 eV is the correction for the cell's size, mostly for the ions' polarisation beyond it. The motion and its forces are only those within the cell. By the forces that set off that motion, the phonons' mean energy is 81 meV, and so the Huang–Rhys factor is 13. That makes the band 0.69 eV wide at half its height in the cold, and 0.72 eV at 300 K. The two states' parabolas cross 0.53 eV up, which is the classical barrier to capture without light. Any error in DD-RSH-CAM's gap passes into these energies. Stiff modes rule the phonons' mean energy, so the Huang–Rhys factor is a lower bound. This isn't the light of a transition within W's own d or f shells, which wasn't calculated. This hybrid's light, as it's calculated here, wasn't checked against measurement.", "Where W has a partly filled d or f shell, its levels are less sure, since its starting structures and spins come from semilocal functionals, and a hybrid too can misplace such a shell.", "These further numbers aren't settled. A state at a charge of +1 isn't counted, since some of the charge is in a band. If it is counted, then by DD-RSH-CAM's own states, at +4, +3, +2 and +1, (+2/+1) lies 0.13 eV below the conduction-band bottom. The energy of so spread an electron depends on the cell. At its one k-point, the perfect crystal's lowest empty level lies 0.74 eV above the conduction-band bottom, and the electron gains up to 0.40 eV by exchange with itself.", "In our tests on oxides of Zn, Cd or main-group metals, DD-RSH-CAM's gap was usually wider than the measured one, in nine of them by 0.7 eV on average. So this gap may be too wide, and levels may lie nearer one edge or both than is given."]}, "run_times": ["HSE06 single point, with a search for lower states, in our DFT code (112 atoms): 18 s on one H100.", "HSE06 relaxation, with a search for lower states, in our DFT code (112 atoms): 21 s on one H200.", "HSE06 band edges of the host in our DFT code (28 atoms): 30 s on 16 vCPUs (AMD EPYC).", "HSE06 relaxation of the host's own cell in our DFT code (28 atoms): 87 s on 8 vCPUs (AMD EPYC).", "HSE06 band edges of the host in our DFT code (28 atoms): 61 s on 8 vCPUs (AMD EPYC).", "HSE06 relaxation, with a search for lower states, in our DFT code, 4 runs (112 atoms): 523 to 5,240 s each on 16 vCPUs (AMD EPYC, Intel Xeon).", "DD-RSH-CAM single point, with a search for lower states, in our DFT code, 2 runs (112 atoms): 419 to 1,112 s each on 16 vCPUs (AMD EPYC).", "DD-RSH-CAM relaxation, with a search for lower states, in our DFT code, 5 runs (112 atoms): 544 to 6,532 s each on 16 vCPUs (AMD EPYC, Intel Xeon).", "DD-RSH-CAM band edges of the host in our DFT code (28 atoms): 41 s on 16 vCPUs (AMD EPYC).", "DD-RSH-CAM relaxation of the host's own cell in our DFT code (28 atoms): 169 s on 8 vCPUs (Intel Xeon).", "DD-RSH-CAM band edges of the host in our DFT code (28 atoms): 123 s on 8 vCPUs (AMD EPYC).", "HSE06 single point, with a search for lower states, in our DFT code (112 atoms): 825 s on 16 vCPUs (Intel Xeon).", "HSE06 single point of a reference in our DFT code, 2 runs (1 to 2 atoms): 19 to 28 s each on 8 vCPUs (AMD EPYC).", "r²SCAN single point, with a search for lower states, in our DFT code, 4 runs (112 atoms): 55 to 463 s each on 16 vCPUs (AMD EPYC, Intel Xeon).", "r²SCAN single point of a reference in our DFT code, 2 runs (1 to 2 atoms): 4 to 6 s each on 8 vCPUs (AMD EPYC).", "G₀W₀ of the host in our DFT code (28 atoms): 31 s on 16 vCPUs (AMD EPYC).", "G₀W₀ of a doped supercell in our DFT code (112 atoms): 129 s on 16 vCPUs (AMD EPYC)."]}